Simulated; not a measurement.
{"material": "amorphous SiO₂/largely crystalline HfO₂ with an oxide layer of 75% Dy and 25% Na", "family": "dipole layers between amorphous silica and largely crystalline hafnia", "design": {"dopant": "Na", "codopant": "Dy", "share": 75}, "added_cations_1e14_per_cm2": {"Dy": 5.44, "Na": 1.81}, "method": "Learned potentials made this structure. NEP89 quenched the two films, and PET-MAD relaxed them, and then, with every mass set to 25 u, melted the middle of the stack at 5000 K, held it at 3200 K for 4.5 ps, cooled it to 1400 K in 9 ps and then to 100 K, and relaxed it. r²SCAN in our DFT code at 500 eV (PAW, Γ point, dipole correction) then relaxed it for up to 12 steps, towards 0.12 eV/Å. Atoms tagged 0 stayed where the potentials put them, and those tagged 2 moved as one body. The undoped stacks' and crystalline oxides' values were calculated beforehand in our DFT code, with the same PAW files. A threshold shift is the vacuum step of a blank, which is the same stack with a layer of HfO₂, less this stack's. The learned potential is poor for open 4f shells, so it melted Y in place of Dy, and only the DFT relaxation tells the two apart. There Dy is trivalent, with its 4f electrons held in the core, so their levels are left out of the gap.", "check_against_measurements": "This method missed its check: for six elements, differences between mean shifts were 0.32 V off, where 0.25 was allowed and predicting no change gives 0.44. That supports a large change's direction, and not its size. The other quantities are unchecked. Measured with Dy alone, in other stacks: about −0.25 V from a 1 nm cap, of which an unknown share reached the interface (Van Elshocht et al., Journal of Vacuum Science and Technology B 27, 209, 2009). No measured shift was compared for Na.", "limits": "There is no silicon channel, gate metal or fixed charge, and the layer was put at the interface by hand. The potentials have no explicit long-range electrostatics. PET-MAD's energies favour large dipoles more than r²SCAN's do, so it probably exaggerates differences between layers. The slab's free faces can set its gap. The melt's height is fixed by an assumed volume for each oxide, which the added thickness mostly repeats.", "note": "This is one small glass. Its step scatters from glass to glass by 0.6 to 1.2 V, depending on the layer, so only the mean of many is a prediction. A state's shares are as our DFT code divides it among the atoms, and another division would give other shares.", "caution": "Some of these results are doubtful; see the notes after them.", "zero_of_the_shifts": "The blank only adds HfO₂ to HfO₂, which should shift nothing, yet its vacuum step lies 0.26 ± 0.05 V from that of the stack with no layer, for an unknown cause. So the zero of these shifts is unsure by about that much, and those from the blank were mostly more negative than the measured ones.", "threshold_shift_of_all_cells_V": {"mean": -0.84, "standard_error": 0.089, "cells": 127, "mean_from_the_stack_with_no_layer": -0.579}, "r2SCAN": {"vacuum_step_hafnia_less_silica_eV": 1.231, "slab_gap_eV": 2.725, "highest_filled_state_shares": {"O": 0.94, "Si": 0.0, "Hf": 0.04, "Dy": 0.01, "Na": 0.0}, "lowest_empty_state_shares": {"O": 0.62, "Si": 0.35, "Hf": 0.0, "Dy": 0.0, "Na": 0.03}, "threshold_shift_V": -2.79, "largest_force_left_eV_per_angstrom": 0.082, "dopants": {"Dy": {"effective_coordination_number": 5.31, "oxygen_bond_angstrom": 2.255, "share_of_its_oxygens_on_Si": 0.31, "share_of_its_oxygens_on_Hf": 0.73}, "Na": {"effective_coordination_number": 4.8, "oxygen_bond_angstrom": 2.378, "share_of_its_oxygens_on_Si": 1.0, "share_of_its_oxygens_on_Hf": 0.0}}, "Si_O_Si_bridges": 43, "oxygens_on_one_Si": 10, "O_O_bonds": 0}, "structure_from_the_learned_potentials": {"cell_angstrom": [10.5, 10.5, 29.0], "elements": "O O Si O O O O Si Si O O Si O O O Si O O Si Si Si O O Si O O O Si O O Si Si O O O O O Si Si O O O Si Si O O Si O O Si O O O O O O O O O Si O Si Si O O O O Si Si O O Si O Hf O Hf O Hf Hf O O Hf Hf O O O O Hf O O O O O O O Hf O Hf O Hf O Hf O O Hf O O Hf O O O Hf O Hf O O O O O Hf O O O Hf O O O O Hf Hf O Hf Hf Hf O O O Hf O O O O O Hf O O O Dy Dy Dy Na O Dy O Dy Na O Dy O O O O", "tags": "011101000101001110010010000011001100010010101110111010100001101011110111112211121121222211222112111112122111222222221111121112121221121222211222111111111111111111", "positions_angstrom": [[2.293, 9.936, 7.254], [7.865, 0.661, 10.085], [5.738, 7.598, 12.444], [2.656, 5.158, 11.131], [10.026, 10.475, 7.46], [0.769, 3.748, 12.563], [7.614, 9.796, 6.151], [3.198, 8.731, 6.66], [0.568, 2.601, 8.728], [3.338, 3.538, 13.03], [9.346, 1.275, 5.363], [5.212, 0.061, 12.296], [1.461, 1.271, 8.735], [9.196, 4.045, 5.494], [3.945, 1.043, 12.507], [6.585, 6.294, 9.857], [7.418, 7.892, 12.482], [6.15, 9.936, 8.306], [1.002, 10.329, 8.154], [8.005, 4.53, 11.907], [3.392, 6.002, 7.536], [3.493, 7.612, 7.813], [9.066, 5.8, 11.775], [0.441, 7.893, 5.86], [5.853, 1.203, 6.345], [0.282, 7.858, 7.501], [1.754, 5.787, 7.603], [6.083, 5.442, 6.802], [6.937, 4.963, 10.692], [5.377, 0.076, 10.638], [0.398, 6.431, 8.312], [9.341, 2.633, 6.283], [5.489, 7.052, 10.863], [3.667, 2.858, 10.448], [2.081, 8.043, 5.588], [0.166, 2.857, 7.185], [4.703, 9.292, 6.178], [2.936, 4.177, 9.853], [6.062, 10.117, 6.69], [10.09, 9.16, 5.279], [5.709, 2.906, 12.177], [6.029, 2.026, 8.805], [5.155, 6.409, 15.349], [9.2, 10.286, 6.054], [0.637, 9.435, 9.469], [1.462, 3.807, 9.274], [0.768, 8.275, 10.652], [9.614, 5.577, 7.716], [8.388, 3.021, 11.529], [4.164, 2.617, 12.001], [9.722, 0.782, 11.88], [6.267, 6.156, 8.245], [5.305, 6.699, 13.684], [4.55, 5.86, 6.335], [2.087, 8.324, 11.417], [10.116, 6.56, 5.348], [7.469, 5.895, 6.029], [5.995, 3.833, 6.806], [8.076, 2.392, 7.263], [6.353, 0.608, 9.5], [4.908, 8.976, 12.51], [9.087, 5.544, 6.139], [8.991, 1.705, 10.83], [3.85, 4.76, 8.506], [3.653, 6.698, 15.944], [5.953, 4.968, 15.481], [7.894, 7.316, 9.959], [2.128, 4.597, 12.651], [6.465, 2.39, 7.288], [9.76, 2.331, 9.574], [0.428, 6.828, 9.843], [8.606, 7.295, 11.458], [6.496, 4.567, 20.033], [8.117, 0.652, 19.636], [4.67, 0.475, 21.712], [8.162, 1.737, 23.291], [9.817, 9.754, 19.977], [1.266, 5.85, 19.508], [1.637, 5.492, 15.866], [6.408, 2.888, 23.72], [2.874, 4.669, 20.143], [6.538, 8.424, 17.972], [9.908, 4.322, 22.189], [1.414, 1.916, 18.324], [4.669, 5.725, 21.706], [9.915, 0.446, 23.665], [1.158, 0.48, 21.708], [4.664, 6.984, 23.288], [1.167, 7.392, 16.645], [8.995, 9.829, 15.413], [9.917, 8.137, 23.718], [8.165, 8.453, 21.905], [4.666, 8.452, 21.9], [6.475, 9.639, 19.974], [4.262, 1.682, 18.06], [4.662, 1.737, 23.291], [2.04, 3.368, 15.723], [4.55, 5.75, 19.507], [8.0, 9.952, 17.873], [2.692, 1.776, 16.831], [6.286, 6.987, 19.293], [1.159, 1.737, 23.29], [2.034, 5.634, 13.887], [1.159, 3.204, 21.898], [1.161, 6.988, 23.285], [8.544, 1.796, 14.32], [2.897, 7.024, 18.9], [10.058, 3.154, 18.352], [6.418, 0.446, 23.663], [4.662, 3.199, 21.896], [2.911, 5.695, 23.65], [9.914, 9.574, 22.191], [8.157, 5.73, 21.708], [2.91, 4.318, 22.186], [8.159, 3.203, 21.9], [1.153, 5.728, 21.705], [1.308, 9.504, 18.223], [4.666, 9.236, 18.018], [8.278, 4.563, 17.828], [8.398, 1.072, 16.297], [10.041, 2.253, 16.444], [2.912, 8.135, 23.716], [2.931, 10.219, 20.124], [4.779, 0.298, 19.511], [9.861, 4.498, 20.01], [6.412, 5.695, 23.664], [10.061, 6.981, 19.433], [6.412, 8.136, 23.721], [2.775, 8.556, 17.219], [6.417, 9.57, 22.194], [8.17, 0.479, 21.709], [1.022, 0.406, 19.65], [8.201, 5.83, 19.45], [6.41, 4.322, 22.19], [6.574, 1.95, 16.159], [9.909, 2.889, 23.718], [2.912, 0.446, 23.658], [8.163, 6.985, 23.292], [2.911, 2.886, 23.716], [6.184, 7.463, 16.111], [6.3, 1.637, 19.75], [1.164, 8.454, 21.894], [9.908, 5.696, 23.66], [2.915, 9.57, 22.191], [8.224, 7.157, 17.65], [9.79, 8.398, 11.513], [6.512, 0.422, 13.151], [9.948, 8.494, 17.83], [8.582, 10.213, 13.366], [6.175, 3.138, 18.129], [3.857, 8.651, 10.263], [7.803, 4.52, 13.515], [8.053, 5.736, 15.962], [8.258, 2.042, 18.165], [6.532, 2.817, 14.151], [8.777, 9.236, 9.039], [2.741, 10.387, 16.253], [10.334, 3.2, 14.405], [0.96, 4.758, 17.866], [4.674, 4.669, 17.977], [9.954, 1.767, 19.86], [10.151, 5.152, 15.402]]}, "structure_after_r2SCAN": {"cell_angstrom": [10.5, 10.5, 29.0], "elements": "O O Si O O O O Si Si O O Si O O O Si O O Si Si Si O O Si O O O Si O O Si Si O O O O O Si Si O O O Si Si O O Si O O Si O O O O O O O O O Si O Si Si O O O O Si Si O O Si O Hf O Hf O Hf Hf O O Hf Hf O O O O Hf O O O O O O O Hf O Hf O Hf O Hf O O Hf O O Hf O O O Hf O Hf O O O O O Hf O O O Hf O O O O Hf Hf O Hf Hf Hf O O O Hf O O O O O Hf O O O Dy Dy Dy Na O Dy O Dy Na O Dy O O O O", "tags": "011101000101001110010010000011001100010010101110111010100001101011110111112211121121222211222112111112122111222222221111121112121221121222211222111111111111111111", "positions_angstrom": [[2.293, 9.936, 7.254], [7.838, 0.649, 10.132], [5.681, 7.467, 12.363], [2.765, 5.128, 11.042], [10.026, 10.475, 7.46], [1.055, 3.448, 12.321], [7.614, 9.796, 6.151], [3.198, 8.731, 6.66], [0.568, 2.601, 8.728], [3.646, 3.527, 12.854], [9.346, 1.275, 5.363], [5.146, -0.077, 12.242], [1.461, 1.271, 8.735], [9.196, 4.045, 5.494], [3.886, 0.933, 12.406], [6.602, 6.259, 9.823], [7.364, 7.784, 12.4], [6.15, 9.936, 8.306], [1.002, 10.329, 8.154], [8.036, 4.508, 11.827], [3.392, 6.002, 7.536], [3.493, 7.612, 7.813], [9.11, 5.767, 11.721], [0.441, 7.893, 5.86], [5.853, 1.203, 6.345], [0.282, 7.858, 7.501], [1.754, 5.787, 7.603], [6.083, 5.442, 6.802], [6.997, 4.904, 10.588], [5.337, -0.066, 10.58], [0.398, 6.431, 8.312], [9.341, 2.633, 6.283], [5.468, 6.981, 10.766], [3.616, 2.741, 10.302], [2.081, 8.043, 5.588], [0.166, 2.857, 7.185], [4.703, 9.292, 6.178], [2.945, 4.124, 9.795], [6.062, 10.117, 6.69], [10.09, 9.16, 5.279], [5.813, 2.531, 11.804], [6.029, 2.026, 8.805], [5.139, 6.079, 15.121], [9.2, 10.286, 6.054], [0.635, 9.427, 9.454], [1.445, 3.824, 9.238], [0.744, 8.283, 10.65], [9.614, 5.577, 7.716], [8.514, 3.017, 11.524], [4.231, 2.457, 11.804], [9.865, 0.769, 11.748], [6.267, 6.156, 8.245], [5.219, 6.44, 13.465], [4.55, 5.86, 6.335], [2.036, 8.342, 11.458], [10.116, 6.56, 5.348], [7.469, 5.895, 6.029], [5.995, 3.833, 6.806], [8.076, 2.392, 7.263], [6.325, 0.605, 9.525], [4.833, 8.833, 12.456], [9.087, 5.544, 6.139], [9.031, 1.691, 10.785], [3.85, 4.76, 8.506], [3.66, 6.411, 15.735], [5.892, 4.626, 15.229], [7.907, 7.279, 9.907], [2.293, 4.437, 12.523], [6.465, 2.39, 7.288], [9.707, 2.318, 9.477], [0.432, 6.834, 9.837], [8.59, 7.242, 11.412], [6.495, 4.148, 19.644], [8.118, 0.258, 19.272], [4.669, 0.036, 21.33], [8.161, 1.298, 22.909], [9.825, 9.333, 19.59], [1.271, 5.448, 19.182], [1.572, 5.157, 15.644], [6.407, 2.449, 23.338], [2.864, 4.247, 19.761], [6.55, 8.046, 17.666], [9.908, 3.884, 21.806], [1.462, 1.55, 18.022], [4.669, 5.286, 21.324], [9.914, 0.008, 23.283], [1.158, 0.042, 21.325], [4.663, 6.546, 22.906], [1.102, 7.006, 16.35], [8.975, 9.578, 15.01], [9.917, 7.699, 23.336], [8.165, 8.014, 21.523], [4.666, 8.013, 21.517], [6.484, 9.212, 19.577], [4.271, 1.27, 17.702], [4.662, 1.298, 22.909], [2.037, 2.938, 15.337], [4.53, 5.345, 19.143], [8.015, 9.585, 17.492], [2.692, 1.384, 16.499], [6.272, 6.57, 18.932], [1.159, 1.299, 22.908], [2.077, 5.465, 13.714], [1.158, 2.766, 21.516], [1.161, 6.549, 22.903], [8.531, 1.626, 14.05], [2.874, 6.626, 18.568], [10.076, 2.731, 18.025], [6.418, 0.008, 23.28], [4.661, 2.76, 21.514], [2.911, 5.256, 23.268], [9.914, 9.136, 21.809], [8.157, 5.292, 21.326], [2.91, 3.879, 21.804], [8.159, 2.765, 21.518], [1.153, 5.289, 21.323], [1.32, 9.143, 17.84], [4.66, 8.826, 17.653], [8.288, 4.171, 17.446], [8.374, 0.755, 15.98], [10.11, 1.778, 16.139], [2.912, 7.696, 23.334], [2.935, 9.784, 19.74], [4.772, -0.114, 19.143], [9.857, 4.068, 19.639], [6.412, 5.257, 23.282], [10.051, 6.554, 19.11], [6.412, 7.698, 23.339], [2.793, 8.186, 16.861], [6.417, 9.132, 21.812], [8.169, 0.041, 21.327], [1.041, 0.001, 19.287], [8.186, 5.404, 19.089], [6.41, 3.883, 21.808], [6.561, 1.652, 15.83], [9.909, 2.45, 23.336], [2.912, 0.007, 23.276], [8.163, 6.546, 22.91], [2.91, 2.448, 23.334], [6.21, 7.123, 15.799], [6.299, 1.21, 19.392], [1.164, 8.016, 21.512], [9.908, 5.258, 23.278], [2.915, 9.132, 21.809], [8.223, 6.772, 17.331], [9.728, 8.396, 11.451], [6.454, 0.243, 13.081], [9.943, 8.11, 17.592], [8.557, 10.08, 13.063], [6.142, 2.739, 17.806], [3.802, 8.542, 10.261], [7.648, 4.507, 13.366], [8.063, 5.361, 15.645], [8.251, 1.688, 17.834], [6.521, 2.633, 13.91], [8.763, 9.252, 9.068], [2.764, 10.012, 15.887], [10.541, 2.734, 14.119], [0.964, 4.349, 17.527], [4.624, 4.262, 17.618], [9.956, 1.339, 19.504], [10.174, 4.686, 15.042]]}, "notes_on_the_results": {"known_limit": "Where our DFT code holds a lanthanide's 4f shell in the core, it uses pslibrary's PAW files with an added f projector. That projector was set by agreement with VASP, so a repeat in VASP isn't wholly independent. "}, "run_times": ["melt and quench of 2 cells with the learned potential PET-MAD, 64 runs (162 atoms): 2,286 to 7,151 s each on 4 vCPUs (AMD EPYC, Intel Xeon).", "r²SCAN relaxation in our DFT code, 127 runs (162 atoms): 120 to 1,140 s each on 16 vCPUs (AMD EPYC, Intel Xeon).", "HSE06 single point in our DFT code, 4 runs (162 atoms): 818 to 1,476 s each on 16 vCPUs (Intel Xeon)."]}